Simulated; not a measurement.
{"material": "amorphous Hf₈₃Al₁₇ oxide", "family": "amorphous high-κ oxides", "design": {"base": "Hf", "second": "Al", "second_percent": 17, "third": null, "third_percent": 0, "fourth": null, "fourth_percent": 0, "nitrogen": 0}, "nominal_atomic_percent": {"Al": 5.83, "Hf": 28.47, "O": 65.69}, "method": "One cell of this glass, which learned potentials quenched from the melt and DFT then relaxed. One cell's values scatter about the glass's. Springs kept the hot anions from pairing. So fast a quench leaves more disorder than a real glass has, and the composition may really crystallise or unmix. VASP then calculated the cells in r²SCAN+rVV10 at one k-point, without spin. A cell counts as relaxed if no force is over 0.15 eV/Å. A learned potential proposes how the ions follow a strain or a field, and directions in which it slides are pinned. That can leave one cell's modulus a fifth too high. The moduli are Voigt's averages, an upper bound. Neighbours are counted within 1.32 times the cation's usual distance to its three nearest anions, and their means are over the cations. The mean bond length averages each kind of bond's median. The formation energy is from the elements' crystals and molecules, whose runs had their own cutoff and k-meshes, with no correction. The electrons' responses are plain r²SCAN's. The spectrum is of independent electrons on a finer mesh, with the empty bands raised by HSE06's shift. Tauc's line is fitted where α is 30,000 to 200,000 per cm, and no gap is given where it ends well below the cells' lowest transitions. The index is at 633 nm, from ε∞ in a finite field, with that spectrum's dispersion.", "check_against_measurements": {"summary": "Against measurements on dense films and bulk glasses of oxides and oxynitrides, this method's mean error, and its root-mean-square error in a change, were: density 1% low and 5% (45 cases); Young's modulus 18% low and 21% (29 cases); index 1% high and 3% (34 cases); dielectric constant κ 3% low and 37% (76 cases); Tauc gap 13% low and 23% (31 cases, and 1 with no value). Over amorphous materials of all sorts, they were 1% high and 2% for 50 bond lengths, and 1% high and 13% for 53 coordination numbers. No formation energy or thermal conductivity was compared.", "properties": {"density": {"bar": "met", "least_change_taken_as_resolved": "12%"}, "Young's modulus": {"bar": "missed, with an error in a change of 21% (23% among films), against a bar of 11% and 64% for predicting no change", "least_change_taken_as_resolved": "26%"}, "refractive index": {"bar": "missed, with an error in a change of 4.1% among films, against a bar of 3.5% and 19% for predicting no change", "least_change_taken_as_resolved": "7%"}, "dielectric constant κ": {"bar": "missed, with an error in a change of 37% (45% among films), against a bar of 15% and 90% for predicting no change", "least_change_taken_as_resolved": "57%"}, "Tauc gap": {"bar": "missed, with an error in a change of 23%, against a bar of 9% and 39% for predicting no change", "least_change_taken_as_resolved": "26%"}, "mean bond length": {"bar": "missed, with an error in a change of 2.7% among films, against a bar of 2% and 22% for predicting no change", "least_change_taken_as_resolved": "4%"}, "mean coordination number": {"bar": "missed, with an error in a change of 13% (15% among films), against a bar of 10% and 69% for predicting no change", "least_change_taken_as_resolved": "17%"}}}, "atoms_in_the_cell": {"Al": 6, "Hf": 29, "O": 67}, "density_g_per_cm3": 8.561, "youngs_modulus_gpa": 171.993, "mean_coordination": 6.057, "mean_bond_length_angstrom": 2.059, "formation_energy_ev_per_atom": -3.653, "static_dielectric_constant": 17.41, "refractive_index": 2.037, "tauc_gap_ev": 5.642, "bulk_modulus_gpa": 148.135, "shear_modulus_gpa": 65.822, "electronic_dielectric_constant": 4.034, "hse06_gap_between_levels_at_gamma_ev": 5.519, "failures": [], "structure_from_the_learned_potential": {"cubic_cell_side_angstrom": 10.793, "positions_angstrom": {"Al": [[5.967, 2.182, 9.339], [6.693, 8.465, 10.031], [9.766, 7.963, 0.034], [8.914, 2.17, 10.358], [8.445, 10.186, 9.283], [4.089, 8.026, 6.967]], "Hf": [[8.002, 5.244, 1.217], [0.85, 10.496, 7.525], [8.441, 5.602, 5.914], [0.622, 7.244, 6.747], [8.84, 2.462, 3.837], [7.097, 9.056, 5.169], [5.926, 2.913, 6.364], [3.177, 5.473, 5.715], [0.433, 4.627, 3.961], [6.153, 1.976, 1.783], [8.93, 1.427, 6.951], [5.549, 10.651, 7.589], [5.891, 5.084, 3.485], [9.575, 7.268, 3.202], [4.592, 6.697, 0.42], [2.948, 1.697, 10.089], [2.208, 2.421, 6.442], [8.047, 10.119, 2.103], [9.196, 4.915, 9.132], [4.849, 9.587, 1.928], [0.356, 0.196, 0.625], [3.645, 0.15, 4.681], [0.412, 3.81, 0.934], [5.879, 5.47, 8.554], [3.139, 2.489, 2.411], [2.371, 4.928, 9.297], [2.425, 8.857, 9.827], [10.744, 10.122, 4.185], [2.534, 7.947, 3.66]], "O": [[2.688, 7.771, 5.876], [1.445, 4.041, 5.61], [7.669, 4.944, 7.629], [9.631, 10.671, 8.137], [2.644, 1.895, 4.32], [4.463, 2.18, 0.6], [3.577, 7.618, 1.927], [3.816, 9.142, 8.313], [4.585, 1.079, 9.0], [4.612, 6.322, 7.101], [4.523, 0.749, 2.842], [2.023, 1.136, 1.257], [4.416, 6.12, 4.236], [2.554, 2.964, 8.416], [2.543, 0.329, 6.534], [0.549, 8.251, 3.137], [10.183, 6.546, 5.04], [3.992, 3.645, 6.024], [5.89, 5.564, 1.473], [7.612, 1.096, 3.007], [0.183, 9.225, 6.026], [1.851, 4.024, 2.541], [4.364, 5.076, 9.919], [5.489, 3.509, 8.261], [7.717, 2.326, 5.619], [8.937, 0.293, 10.731], [8.927, 8.323, 1.543], [9.463, 4.095, 4.92], [0.43, 8.978, 0.055], [4.934, 3.341, 2.979], [7.533, 10.448, 6.482], [9.151, 3.805, 0.337], [6.385, 10.774, 1.114], [10.119, 10.791, 2.315], [9.783, 0.974, 4.96], [10.713, 2.038, 10.784], [2.682, 6.902, 10.186], [6.582, 9.307, 3.226], [5.258, 9.132, 6.207], [1.929, 10.064, 4.009], [9.083, 2.801, 8.654], [9.389, 6.293, 10.707], [5.05, 1.108, 5.962], [1.956, 5.827, 7.477], [6.898, 1.518, 7.938], [7.287, 5.193, 10.06], [6.679, 9.981, 9.14], [5.986, 8.233, 0.811], [1.027, 8.509, 8.265], [10.275, 5.555, 2.259], [7.49, 3.592, 2.463], [0.34, 1.645, 7.012], [4.172, 9.176, 3.834], [2.305, 3.503, 0.124], [8.921, 9.116, 4.056], [7.789, 6.161, 3.199], [8.477, 8.497, 9.739], [1.826, 6.116, 4.247], [1.627, 0.145, 9.468], [9.893, 6.119, 7.557], [5.617, 7.296, 9.382], [10.431, 2.971, 2.758], [3.549, 9.809, 0.356], [0.439, 4.799, 9.829], [7.078, 2.278, 10.69], [7.506, 7.32, 5.867], [6.616, 4.58, 5.297]]}}, "structure_relaxed_by_dft": {"cubic_cell_side_angstrom": 10.753, "positions_angstrom": {"Al": [[5.805, 2.137, 9.447], [6.652, 8.432, 9.974], [9.735, 7.909, 0.014], [8.91, 2.153, 10.309], [8.429, 10.119, 9.221], [4.129, 7.971, 6.994]], "Hf": [[8.017, 5.25, 1.23], [0.848, 10.393, 7.458], [8.357, 5.563, 5.883], [0.663, 7.157, 6.618], [8.8, 2.446, 3.824], [7.069, 9.051, 5.155], [5.916, 2.891, 6.425], [3.207, 5.428, 5.747], [0.388, 4.659, 4.007], [6.138, 1.986, 1.739], [8.895, 1.411, 6.915], [5.519, 10.612, 7.556], [5.861, 5.072, 3.459], [9.501, 7.278, 3.216], [4.572, 6.697, 0.446], [2.9, 1.674, 10.011], [2.165, 2.403, 6.44], [8.009, 10.075, 2.056], [9.191, 4.872, 9.072], [4.818, 9.571, 1.921], [0.372, 0.193, 0.597], [3.629, 0.24, 4.603], [0.392, 3.846, 0.967], [5.872, 5.413, 8.58], [3.068, 2.571, 2.347], [2.378, 4.911, 9.297], [2.39, 8.794, 9.775], [10.717, 10.094, 4.134], [2.56, 7.94, 3.712]], "O": [[2.756, 7.784, 5.899], [1.427, 4.019, 5.607], [7.612, 4.844, 7.597], [9.61, 10.582, 8.066], [2.587, 1.957, 4.243], [4.599, 2.19, 0.32], [3.571, 7.621, 1.97], [3.796, 9.098, 8.302], [4.468, 1.023, 8.86], [4.635, 6.257, 7.086], [4.489, 0.813, 2.738], [2.061, 1.122, 1.222], [4.32, 6.08, 4.177], [2.49, 2.959, 8.416], [2.53, 0.327, 6.45], [0.551, 8.188, 3.153], [10.081, 6.482, 5.004], [3.972, 3.584, 6.049], [5.918, 5.612, 1.479], [7.59, 1.098, 2.945], [0.206, 9.143, 5.943], [1.827, 4.152, 2.58], [4.353, 5.065, 9.952], [5.405, 3.479, 8.322], [7.675, 2.317, 5.598], [8.946, 0.272, 10.661], [8.865, 8.254, 1.511], [9.416, 4.052, 4.939], [0.418, 8.936, 0.037], [4.872, 3.378, 2.826], [7.544, 10.451, 6.438], [9.119, 3.783, 0.349], [6.352, 10.738, 1.073], [10.086, 10.749, 2.279], [9.753, 0.964, 4.929], [10.709, 2.05, 0.005], [2.642, 6.856, 10.206], [6.561, 9.278, 3.195], [5.312, 9.039, 6.244], [1.943, 10.037, 3.925], [9.091, 2.772, 8.613], [9.438, 6.236, 10.651], [5.061, 1.094, 5.892], [1.995, 5.789, 7.484], [6.824, 1.536, 7.949], [7.307, 5.243, 10.034], [6.664, 9.95, 9.094], [5.959, 8.232, 0.805], [1.037, 8.424, 8.186], [10.158, 5.539, 2.261], [7.449, 3.602, 2.484], [0.337, 1.61, 6.978], [4.194, 9.198, 3.867], [2.339, 3.477, 0.241], [8.885, 9.115, 4.015], [7.735, 6.142, 3.273], [8.436, 8.432, 9.685], [1.701, 6.203, 4.504], [1.597, 0.114, 9.404], [9.878, 6.033, 7.49], [5.558, 7.267, 9.351], [10.417, 2.964, 2.775], [3.512, 9.75, 0.349], [0.461, 4.725, 9.792], [7.111, 2.256, 10.649], [7.53, 7.334, 5.887], [6.534, 4.556, 5.285]]}}, "run_times": ["melt and quench on the learned potential PET-MAD-S 1.6, 4 runs (99 to 102 atoms): 5,685 to 7,754 s each on 4 vCPUs (AMD EPYC).", "r²SCAN+rVV10 relaxation in VASP, 6 runs (99 to 102 atoms): 296 to 862 s each on 16 vCPUs (AMD EPYC, Intel Xeon).", "r²SCAN response to a field in VASP, 4 runs (99 to 102 atoms): 905 to 1,608 s each on 16 vCPUs (AMD EPYC, Intel Xeon).", "r²SCAN+rVV10 force constants in VASP, 4 runs (99 to 102 atoms): 499 to 977 s each on 16 vCPUs (AMD EPYC).", "r²SCAN+rVV10 elastic constants in VASP, 6 runs (99 to 102 atoms): 749 to 1,964 s each on 16 vCPUs (AMD EPYC, Intel Xeon).", "HSE06 levels in VASP, 4 runs (99 to 102 atoms): 165 to 291 s each on 16 vCPUs (AMD EPYC, Intel Xeon).", "r²SCAN optical spectrum in VASP, 4 runs (99 to 102 atoms): 588 to 995 s each on 16 vCPUs (AMD EPYC, Intel Xeon).", "melt and quench on the learned potential PET-MAD-S 1.6 (with VASP's single points, to correct its pressure), 2 runs (102 atoms): 5,303 to 6,461 s each on 4 vCPUs (Intel Xeon)."]}